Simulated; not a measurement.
{"formula": "Ca3MgAu2", "space_group": "Immm", "property": "orbital make-up of the electronic states", "method": {"name": "r²SCAN, with Löwdin's projections of the states", "program": "our DFT code", "known_error": "In our tests on 61 crystals, our DFT code and VASP agreed within 0.05 eV on a centre and 1 point on a share nine times in ten, but another choice of orbitals often changes a share by 10 to 60% of itself, and typically moves a centre by 0.1 eV, or by 0.3 for an early metal's d and 0.7 for a metal's p."}, "notes": ["Our DFT code projects the states on free atoms' orbitals, made orthogonal by Löwdin's method, and our own script averages over energy, so counts and shares are approximate.", "A shell's centre is the mean energy of the middle 80% of its filled states, over all its element's atoms, and its marks are the means around their 10% and 90% points. Its count includes its share of the bonds, so a formally empty shell has one too.", "Energies are from the Fermi level, and states are counted down to −12 eV. A shell may have gaps between its marks, so its centre is a mean and needn't be a level. Weight in a distant band can pull a mark far out, and the centre too.", "Densities of states are of both spins, and are converged to about 5%, except beside narrow peaks and in dips. Those at the Fermi level are averaged over about 0.1 eV, so beside a steep edge they take in its tail.", "The empty d shell of Ca is projected on for the shares, and not for the counts.", "The d shell of Ca is wide enough to take in part of the neighbours' states, so its weight at the Fermi level can be too high.", "These states are calculated without spin–orbit coupling, which would split Au 5d."], "caution": "Some of these results are doubtful; see the notes after them.", "values": {"filled_shells": {"Au 5d": {"electrons_per_atom": 9.9, "centre_eV": -4.74, "lower_mark_eV": -5.0, "upper_mark_eV": -4.4}}, "states_at_the_fermi_level_per_eV_per_atom": 0.56, "mean_states_per_eV_per_atom_in_ranges_from_the_fermi_level": {"−1.5 to 0 eV": 0.41, "−0.3 to 0 eV": 0.55, "0 to 0.3 eV": 0.51, "0 to 1.5 eV": 0.66}, "shares_at_the_fermi_level_percent": {"Ca 3d": 49, "Au 5d": 2, "the rest": 49}, "states_at_the_fermi_level_per_eV_per_atom_of_its_element": {"Ca 3d": 0.54, "Au 5d": 0.031}}, "structure": {"cell": {"a": 4.307, "b": 4.587, "c": 16.028}, "sites": [["Ca", "2a", 0, 0, 0], ["Ca", "4j", 0.5, 0, 0.3213], ["Mg", "2c", 0.5, 0.5, 0], ["Au", "4j", 0.5, 0, 0.1288]], "relaxed_in": "r²SCAN", "starting_structure": "a calculated one from the Alexandria database"}, "ground_state": {"method": "r²SCAN", "program": "our DFT code", "energy_above_hull_meV_per_atom": 58, "magnetic_order": "none"}, "notes_on_the_results": {"notes": ["Within 1.5 eV of the Fermi level the density of states, per eV and atom and averaged over about 0.1 eV, is highest (0.94) at +1.40 eV. Within 1.5 eV of the Fermi level it is lowest (0.21) at the lower end of that range.", "The rest of the states lies in shells that aren't named, such as most elements' outer s, or in no orbital, as between the atoms. At the Fermi level it is so large that the named shells are a poor description. Most metals' empty p shells aren't projected on, so their neighbours' counts and shares take in part of that weight."]}, "run_times": {"this_property": ["Our DFT code, r²SCAN single point with density of states, 2 runs (6 atoms, 9×9×9 k-mesh, 16×16×16 k-mesh for the density of states): 23 to 30 s each on 16 vCPUs (AMD EPYC).", "Of these, the runs added for the analysis of the shells (methods run: r²SCAN) used 6.1 vCPU-minutes.", "Of these, the runs added for the analysis of the Fermi level (methods run: r²SCAN) used 8.0 vCPU-minutes.", "A calculation may also rest on runs that weren't added for it."]}}